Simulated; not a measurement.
{"film": "organosilicate glass (SiCOH) with two methyl groups to three Si", "guest": "Ru", "charge": "+1", "method": "Plane-wave PAW DFT in our DFT code, at Γ, in fixed periodic cells with one added atom of the guest. Many starts were proposed by a learned potential, and r²SCAN found every structure here, with a cutoff of 330 eV, coarse grids and a held total spin. Energies are single points at those structures, with a free spin and the program's search for lower electronic states, in r²SCAN, r²SCAN+rVV10 and PBEsol at 570 eV, and in HSE06 and DD-PBE0 at 510 eV. (The cutoffs are smooth, and the program's warnings quote their upper ends, 10% higher.) Another method may prefer another site, spin or path than r²SCAN's. DD-PBE0 is PBE0 with 1/ε∞ of exact exchange, here 0.48. A full shell with a wide gap was tested for a magnetic state only in r²SCAN. There is no spin–orbit coupling, and no thermal or zero-point term. A cell's highest filled and lowest empty Kohn–Sham levels are given where they lie at the guest, shifted for its images, which can put them outside the gap.", "cells": "The film is modelled by 5 periodic cells, with no surface, which were chosen from 12 for a low energy and a wide gap. Each was built from chosen groups, with no dangling bond, by Wooten, Winer and Weaire's bond switching on our own rough springs, at a chosen 1.45 g/cm³, so its chemistry is assumed, and a deposited film has more defects. The learned potential PET-MAD-S 1.6 then relaxed each, with or without a brief anneal, and kept whichever of 50 or more local disturbances lowered it, and r²SCAN+rVV10 relaxed it to zero stress. This record uses 4 of them.", "check_against_measurements": "This film and charge haven't been checked. In the method's main check, which it missed, singly charged ions' barriers in SiO₂ and As₂Se₃ were about a quarter too low. Six looser comparisons were from 56% too low to 31% too high, and four disputed or doubtful measurements were missed by factors of 2 to 9.", "known_errors": "Cells' barriers scatter by a median 21% of their mean. A missed chain leaves a barrier too high, and a missed site too low. Searched twice as hard from another seed, 11 barriers under 2.8 eV moved by a mean of 7% (37% at worst). Higher ones are usually too high: 11 moved by a mean of 12% (39% at worst), mostly downwards. The RPA, at r²SCAN's structures, differed from 113 full shells' barriers by a mean of 4%, and VASP's r²SCAN from 14 barriers by 1%. In cells four times as large, 9 barriers at charge +1 moved by a mean of 1.4%, and 3 other saddles weren't found again. Real films have rarer and deeper traps, and other defects, than a few small cells do.", "film_alone": {"atoms_in_a_cell": {"Si": 27, "C": 18, "O": 45, "H": 54}, "density_g_per_cm3": 1.6, "r²SCAN_permittivity_at_Γ_as_a_median_of_three_cells": {"static": 3.08, "optical": 2.09}, "gap_at_Γ_eV": {"r²SCAN": 6.3, "r²SCAN+rVV10": 6.16, "PBEsol": 5.66, "HSE06": 7.13, "DD-PBE0": 9.95}}, "definitions": "A cell's barrier is the highest top on the lowest chain of hops found that takes the guest from its lowest site to a site at least 10 Å away, and counts from the lowest site. The search, in r²SCAN, pulled the guest from the low sites in many directions, ran elastic bands between some of them, converged the saddles that mattered, and relaxed to both sides of each. The other methods were run only at the first site and r²SCAN's one or two highest tops, so they can miss their own highest. It's that atom's own barrier, with no field and no other defect. The charge is the whole cell's, and the barrier has no correction for its images. The film's strain energy is that of its atoms as they stand, with the guest taken away, over the untouched film. Its lasting change compares the last site with the first, each emptied and relaxed. Two of the film's atoms count as bonded up to 0.33 Å over their covalent radii's sum, unless both are Si, Ge, B or P and they share two or more N, O or C neighbours. A bond is listed as broken or made only if their distance also changes by over 0.5 Å, and a metal's contacts with metals, Si or Ge aren't listed.", "this_charge's_mean_energy_over_the_stablest_at_mid-gap_eV": {"HSE06": 0.35}, "mean_barrier_eV": {"r²SCAN": 0.68, "r²SCAN+rVV10": 0.72, "PBEsol": 0.65, "HSE06": 0.61, "DD-PBE0": 0.67}, "methods_spread_percent_of_r²SCAN's": 16, "methods_agree_on_the_cells'_order": false, "rates": {"about": "log₁₀ of the rate a second of such a move, from each method's mean barrier, with an assumed prefactor of 10¹³ a second, no field, and the film and the charge unchanged. An error of 0.2 eV is 1.5 powers of ten at 400 °C.", "100 °C": {"r²SCAN": 3.8, "r²SCAN+rVV10": 3.3, "PBEsol": 4.2, "HSE06": 4.8, "DD-PBE0": 4.0, "r²SCAN's_slowest_and_fastest_cells": [1.6, 6.1]}, "400 °C": {"r²SCAN": 7.9, "r²SCAN+rVV10": 7.6, "PBEsol": 8.1, "HSE06": 8.4, "DD-PBE0": 8.0, "r²SCAN's_slowest_and_fastest_cells": [6.7, 9.2]}}, "by_cell": {"cell 1": {"search": "220 pulls and 5 bands met 140 sites and 20 converged saddles, in 9,206 force calls, of which the last 4,492 gained little or nothing.", "barrier_eV": {"r²SCAN": 0.85, "r²SCAN+rVV10": 0.86, "PBEsol": 0.92, "HSE06": 0.83, "DD-PBE0": 0.84}, "r²SCAN": {"lowest_site": {"film's_bonds_changed": "none", "neighbours_Å": "H 2.04, O 2.29, O 2.35, O 2.67, O 2.67", "guest's_Bader_charge_e": 0.78, "cell's_moment_μB": 3.0, "guest's_Hirshfeld_moment_μB": 2.7, "highest_filled_level": {"over_the_film's_valence_edge_eV": 1.94, "share_on_the_guest": 0.82}, "lowest_empty_level": {"over_the_film's_valence_edge_eV": 3.55, "share_on_the_guest": 0.82}, "film's_strain_energy_eV": 0.42, "atoms_within_3.6_Å_of_the_guest_xyz": "H 0.01 1.92 0.70; O -1.18 0.16 -1.95; O -0.15 -1.05 2.10; H 1.69 1.85 -0.05; C 1.08 2.25 0.77; O -0.49 -2.23 -1.39; O 2.09 -1.40 0.91; O -2.55 -0.53 1.28; H 1.51 1.93 1.72; Si 0.98 -2.21 1.79; Si -0.74 -1.27 -2.69; Si -1.65 -0.63 2.63; Si -1.51 1.66 -2.51; O 0.30 -3.35 0.85; O -0.13 2.48 -2.55"}, "highest_top": {"distance_from_the_lowest_site_Å": 5.6, "film's_bonds_changed_since_then": "none", "neighbours_Å": "H 2.01, H 2.25, O 2.38", "guest's_Bader_charge_e": 0.78, "cell's_moment_μB": 3.0, "guest's_Hirshfeld_moment_μB": 2.75, "highest_filled_level": {"over_the_film's_valence_edge_eV": 1.01, "share_on_the_guest": 0.84}, "lowest_empty_level": {"over_the_film's_valence_edge_eV": 2.51, "share_on_the_guest": 0.85}, "film's_strain_energy_eV": 0.41, "atoms_within_3.6_Å_of_the_guest_xyz": "H -0.93 -1.79 0.00; H -1.11 1.03 1.67; O 1.95 0.44 1.28; C -0.64 -2.28 -0.97; H 0.43 -2.26 -1.18; H 0.66 2.65 -0.03; C -0.44 1.28 2.52; H -1.20 -1.87 -1.81; O 2.70 0.38 -1.15; Si 1.13 0.33 2.72; Si 3.14 -0.20 0.32; O 0.87 -1.25 2.92; O -2.45 2.18 -0.25; O -0.16 0.52 -3.36; H -0.24 2.35 2.45; O 3.03 -1.79 0.33; H -3.31 -0.73 -1.04; C 0.05 3.56 -0.09; H -3.44 -0.57 0.72"}, "hops": [{"top_eV": 0.34, "top_is": "the highest point of a pull or a band, as no saddle converged", "neighbours_at_the_top_Å": "H 2.05, H 2.21, O 2.41", "next_site_eV": 0.2, "neighbours_there_Å": "O 2.32, O 2.34, O 2.61, O 2.71", "guest_moves_Å": 3.6, "film's_largest_move_Å": 0.6, "lesser_sites_passed": 1}, {"top_eV": 0.61, "neighbours_at_the_top_Å": "H 2.10, H 2.33, O 2.44, O 2.45", "next_site_eV": 0.44, "neighbours_there_Å": "O 2.16, O 2.24, O 2.44", "guest_moves_Å": 5.4, "film's_largest_move_Å": 2.0, "lesser_sites_passed": 3}, {"top_eV": 0.66, "top_is": "the highest point of a pull or a band, as no saddle converged", "neighbours_at_the_top_Å": "O 2.26, O 2.42", "next_site_eV": 0.5, "neighbours_there_Å": "H 2.29, O 2.36, O 2.38", "guest_moves_Å": 1.5, "film's_largest_move_Å": 0.7}, {"top_eV": 0.85, "neighbours_at_the_top_Å": "H 2.01, H 2.25, O 2.38", "next_site_eV": 0.43, "neighbours_there_Å": "H 2.02, H 2.08, O 2.43, O 2.47, O 2.54", "guest_moves_Å": 3.6, "film's_largest_move_Å": 1.2, "lesser_sites_passed": 1}, {"top_eV": 0.79, "neighbours_at_the_top_Å": "H 2.29, O 2.31, H 2.33, O 2.53", "next_site_eV": 0.27, "neighbours_there_Å": "H 1.98, O 2.42, O 2.49, O 2.54, O 2.56", "guest_moves_Å": 4.8, "film's_largest_move_Å": 0.9, "lesser_sites_passed": 4}, {"top_eV": 0.71, "top_is": "the highest point of a pull or a band, as no saddle converged", "neighbours_at_the_top_Å": "H 1.95, H 2.13, O 2.21, O 2.32", "next_site_eV": 0.51, "neighbours_there_Å": "H 1.88, O 2.21, O 2.41, O 2.53", "guest_moves_Å": 4.4, "film's_largest_move_Å": 1.9, "lesser_sites_passed": 2}], "film's_bonds_changed_at_the_end": "none", "lasting_change_in_the_film_eV": 0.0}}, "cell 2": {"search": "165 pulls and 11 bands met 80 sites and 11 converged saddles, in 6,195 force calls, of which the last 4,090 gained little or nothing.", "barrier_eV": {"r²SCAN": 0.57, "r²SCAN+rVV10": 0.64, "PBEsol": 0.62, "HSE06": 0.42, "DD-PBE0": 0.52}, "r²SCAN": {"lowest_site": {"film's_bonds_changed": "none", "neighbours_Å": "O 2.39, O 2.42, O 2.47, O 2.49, O 2.52, O 2.60, O 2.66", "guest's_Bader_charge_e": 0.78, "cell's_moment_μB": 3.0, "guest's_Hirshfeld_moment_μB": 2.67, "highest_filled_level": {"over_the_film's_valence_edge_eV": 2.26, "share_on_the_guest": 0.85}, "lowest_empty_level": {"over_the_film's_valence_edge_eV": 4.18, "share_on_the_guest": 0.84}, "film's_strain_energy_eV": 0.49, "atoms_within_3.6_Å_of_the_guest_xyz": "O 1.37 1.09 -1.63; O -0.94 -1.07 1.95; O -2.16 1.12 -0.41; O -0.38 -0.60 -2.38; O -0.54 2.04 1.38; O 0.78 -2.41 0.57; O 2.54 0.46 0.63; Si 0.44 -1.96 2.10; Si -2.15 1.83 1.08; Si 0.94 0.18 -2.91; Si 2.71 1.39 -0.72; O 1.63 -0.99 2.63; Si -1.52 -1.79 -2.38; Si 2.45 0.36 2.26; O -0.99 -2.93 -1.34; Si 0.46 -3.37 -0.73; O -2.85 -1.08 -1.77; O -2.78 0.76 2.13; Si -3.38 0.31 -1.15"}, "highest_top": {"distance_from_the_lowest_site_Å": 9.9, "film's_bonds_changed_since_then": "none", "neighbours_Å": "H 2.06, H 2.07, O 2.24, O 2.66", "guest's_Bader_charge_e": 0.76, "cell's_moment_μB": 3.0, "guest's_Hirshfeld_moment_μB": 2.72, "highest_filled_level": {"over_the_film's_valence_edge_eV": 1.22, "share_on_the_guest": 0.83}, "lowest_empty_level": {"over_the_film's_valence_edge_eV": 2.74, "share_on_the_guest": 0.82}, "film's_strain_energy_eV": 0.46, "atoms_within_3.6_Å_of_the_guest_xyz": "H -0.90 -1.73 -0.67; H -1.76 -0.79 0.74; O 2.20 -0.30 -0.30; C -1.67 -1.74 0.14; H 0.22 0.64 -2.52; O 1.64 0.81 1.92; H -1.35 1.28 -1.91; C -0.84 0.80 -2.76; Si 2.92 0.52 0.96; H -2.63 -1.82 -0.37; H -1.31 -0.16 -2.96; Si 2.59 -1.72 -1.12; O 1.86 -2.90 -0.28; H 0.99 -1.44 -2.99; O 0.23 -3.03 1.80"}, "hops": [{"top_eV": 0.37, "neighbours_at_the_top_Å": "O 2.18, O 2.26, O 2.34, O 2.49", "next_site_eV": 0.08, "neighbours_there_Å": "O 2.37, O 2.40, O 2.43, O 2.64", "guest_moves_Å": 3.4, "film's_largest_move_Å": 1.6, "lesser_sites_passed": 2}, {"top_eV": 0.39, "neighbours_at_the_top_Å": "H 1.97, O 2.33, H 2.34, O 2.47, O 2.71", "next_site_eV": 0.32, "neighbours_there_Å": "H 1.93, H 2.21, H 2.21, O 2.35, O 2.36", "guest_moves_Å": 2.0, "film's_largest_move_Å": 0.6, "lesser_sites_passed": 1}, {"top_eV": 0.43, "top_is": "the highest point of a pull or a band, as no saddle converged", "neighbours_at_the_top_Å": "H 1.90, O 2.19, O 2.52", "next_site_eV": 0.07, "neighbours_there_Å": "O 2.21, O 2.28, O 2.45, O 2.66", "guest_moves_Å": 2.9, "film's_largest_move_Å": 0.7, "lesser_sites_passed": 1}, {"top_eV": 0.41, "neighbours_at_the_top_Å": "H 1.96, O 2.24, O 2.46", "next_site_eV": 0.26, "neighbours_there_Å": "H 1.89, O 2.26, O 2.47, O 2.47", "guest_moves_Å": 2.0, "film's_largest_move_Å": 0.6}, {"top_eV": 0.38, "neighbours_at_the_top_Å": "H 2.13, H 2.30, O 2.31, O 2.37, O 2.52", "next_site_eV": 0.26, "neighbours_there_Å": "H 1.89, O 2.25, O 2.47, O 2.48", "guest_moves_Å": 0.0, "film's_largest_move_Å": 1.8}, {"top_eV": 0.57, "neighbours_at_the_top_Å": "H 2.06, H 2.07, O 2.24, O 2.66", "next_site_eV": 0.5, "neighbours_there_Å": "H 2.06, H 2.17, O 2.23, H 2.31, H 2.37", "guest_moves_Å": 2.0, "film's_largest_move_Å": 2.0, "lesser_sites_passed": 1}], "film's_bonds_changed_at_the_end": "none", "lasting_change_in_the_film_eV": 0.0}}, "cell 3": {"search": "191 pulls and 11 bands met 130 sites and 30 converged saddles, in 8,953 force calls, of which the last 4,172 gained little or nothing.", "barrier_eV": {"r²SCAN": 0.51, "r²SCAN+rVV10": 0.55, "PBEsol": 0.49, "HSE06": 0.43, "DD-PBE0": 0.49}, "r²SCAN": {"lowest_site": {"film's_bonds_changed": "none", "neighbours_Å": "O 2.25, O 2.32, O 2.57", "guest's_Bader_charge_e": 0.78, "cell's_moment_μB": 3.0, "guest's_Hirshfeld_moment_μB": 2.74, "highest_filled_level": {"over_the_film's_valence_edge_eV": 1.77, "share_on_the_guest": 0.89}, "lowest_empty_level": {"over_the_film's_valence_edge_eV": 3.51, "share_on_the_guest": 0.86}, "film's_strain_energy_eV": 0.49, "atoms_within_3.6_Å_of_the_guest_xyz": "O -1.56 -0.60 1.50; O 1.65 1.06 -1.23; O 2.10 -1.31 0.68; H -1.76 2.07 -0.12; O 0.39 -0.80 -2.60; O -0.23 -2.62 -0.92; Si 1.84 -0.10 -2.40; C -2.70 1.62 0.23; Si -2.52 0.73 1.83; H -3.06 0.95 -0.56; O 0.41 -1.90 2.66; Si -1.18 -1.98 2.36; H 1.72 0.92 2.69; Si 1.94 -1.48 2.33; Si -0.16 -2.36 -2.53"}, "highest_top": {"distance_from_the_lowest_site_Å": 8.9, "film's_bonds_changed_since_then": "none", "neighbours_Å": "H 2.13, O 2.45, O 2.51, O 2.57, O 2.63", "guest's_Bader_charge_e": 0.79, "cell's_moment_μB": 3.0, "guest's_Hirshfeld_moment_μB": 2.74, "highest_filled_level": {"over_the_film's_valence_edge_eV": 1.42, "share_on_the_guest": 0.85}, "lowest_empty_level": {"over_the_film's_valence_edge_eV": 3.09, "share_on_the_guest": 0.86}, "film's_strain_energy_eV": 0.45, "atoms_within_3.6_Å_of_the_guest_xyz": "H 1.68 0.21 1.30; O 0.89 -2.23 -0.49; O -1.42 -1.97 0.66; O -0.58 2.15 1.28; H 2.08 1.54 0.12; O -2.09 1.45 -0.68; C 1.99 1.27 1.18; Si -0.66 -2.74 -0.57; H 0.72 1.42 -2.68; Si -2.11 2.26 0.75; O -1.26 -2.18 -1.95; Si 0.83 2.42 2.07; H -0.56 0.34 -3.24; Si 2.32 -2.73 0.20"}, "hops": [{"top_eV": 0.42, "top_is": "the highest point of a pull or a band, as no saddle converged", "neighbours_at_the_top_Å": "H 2.06, H 2.33, O 2.35, O 2.38", "next_site_eV": 0.29, "neighbours_there_Å": "H 2.08, H 2.20, O 2.42, O 2.47, O 2.54", "guest_moves_Å": 3.2, "film's_largest_move_Å": 0.6}, {"top_eV": 0.46, "neighbours_at_the_top_Å": "H 2.00, H 2.06, O 2.42, O 2.45", "next_site_eV": 0.23, "neighbours_there_Å": "H 2.06, H 2.30, O 2.31, O 2.33, O 2.54", "guest_moves_Å": 2.6, "film's_largest_move_Å": 2.2, "lesser_sites_passed": 2}, {"top_eV": 0.36, "neighbours_at_the_top_Å": "H 1.95, O 2.38, O 2.44, O 2.50", "next_site_eV": 0.12, "neighbours_there_Å": "O 2.24, O 2.31, O 2.54, O 2.60", "guest_moves_Å": 4.8, "film's_largest_move_Å": 0.7, "lesser_sites_passed": 6}, {"top_eV": 0.22, "neighbours_at_the_top_Å": "H 2.02, O 2.44, O 2.51, O 2.54", "next_site_eV": 0.09, "neighbours_there_Å": "O 2.15, O 2.16", "guest_moves_Å": 3.6, "film's_largest_move_Å": 0.9, "lesser_sites_passed": 2}, {"top_eV": 0.5, "neighbours_at_the_top_Å": "H 1.91, O 2.19, H 2.26", "next_site_eV": 0.38, "neighbours_there_Å": "H 2.08, H 2.28, O 2.32, O 2.45", "guest_moves_Å": 2.7, "film's_largest_move_Å": 0.7}, {"top_eV": 0.51, "neighbours_at_the_top_Å": "H 2.13, O 2.45, O 2.51, O 2.57, O 2.63", "next_site_eV": 0.3, "neighbours_there_Å": "H 1.92, O 2.29, O 2.51, O 2.62", "guest_moves_Å": 2.5, "film's_largest_move_Å": 2.6, "lesser_sites_passed": 1}], "film's_bonds_changed_at_the_end": "none", "lasting_change_in_the_film_eV": -0.06}}, "cell 4": {"search": "209 pulls and 11 bands met 143 sites and 23 converged saddles, in 10,744 force calls, of which the last 3,756 gained little or nothing.", "barrier_eV": {"r²SCAN": 0.79, "r²SCAN+rVV10": 0.82, "PBEsol": 0.55, "HSE06": 0.76, "DD-PBE0": 0.82}, "r²SCAN": {"lowest_site": {"film's_bonds_changed": "none", "neighbours_Å": "O 2.27, O 2.41, O 2.44, O 2.71", "guest's_Bader_charge_e": 0.79, "cell's_moment_μB": 3.0, "guest's_Hirshfeld_moment_μB": 2.77, "highest_filled_level": {"over_the_film's_valence_edge_eV": 1.85, "share_on_the_guest": 0.89}, "lowest_empty_level": {"over_the_film's_valence_edge_eV": 3.42, "share_on_the_guest": 0.86}, "film's_strain_energy_eV": 0.44, "atoms_within_3.6_Å_of_the_guest_xyz": "O 0.12 -0.96 -2.06; O 1.40 0.81 1.79; O -1.53 1.82 0.51; O 0.47 2.52 -0.88; H 2.35 -1.88 0.60; Si -0.48 3.07 0.31; O -1.56 -2.69 -1.05; H -3.08 -0.79 0.98; Si 2.97 0.29 1.52; Si 1.39 -0.41 -3.02; O 1.36 1.20 -2.92; Si -0.82 -2.30 -2.44; Si 0.93 2.11 2.71; O 3.44 0.94 0.11"}, "highest_top": {"distance_from_the_lowest_site_Å": 4.3, "film's_bonds_changed_since_then": "none", "neighbours_Å": "H 2.01, H 2.19, H 2.31, H 2.33, O 2.39", "guest's_Bader_charge_e": 0.76, "cell's_moment_μB": 3.0, "guest's_Hirshfeld_moment_μB": 2.69, "highest_filled_level": {"over_the_film's_valence_edge_eV": 1.0, "share_on_the_guest": 0.82}, "lowest_empty_level": {"over_the_film's_valence_edge_eV": 2.61, "share_on_the_guest": 0.82}, "film's_strain_energy_eV": 0.48, "atoms_within_3.6_Å_of_the_guest_xyz": "H 1.47 1.21 -0.64; H -1.65 1.41 -0.31; H -1.45 -1.73 0.46; H -1.06 1.49 1.44; O 1.32 -1.27 1.52; H -0.34 -2.32 -0.84; C -0.74 -2.52 0.16; C -1.77 1.88 0.69; C 1.44 1.74 -1.61; O 2.71 -1.12 -0.65; Si 2.81 -0.79 0.93; H 0.74 2.57 -1.56; O 2.85 0.82 1.10; Si 0.59 -2.77 1.42; O -0.42 0.45 -3.28; H -2.77 1.61 1.03; Si 1.17 0.75 -3.14"}, "hops": [{"top_eV": 0.79, "neighbours_at_the_top_Å": "H 2.01, H 2.19, H 2.31, H 2.33, O 2.39", "next_site_eV": 0.48, "neighbours_there_Å": "H 1.95, H 2.13, O 2.18, O 2.41", "guest_moves_Å": 6.1, "film's_largest_move_Å": 1.2, "lesser_sites_passed": 3}, {"top_eV": 0.63, "neighbours_at_the_top_Å": "H 1.95, O 2.20, H 2.22, O 2.47", "next_site_eV": 0.17, "neighbours_there_Å": "H 2.25, O 2.29, O 2.30", "guest_moves_Å": 3.7, "film's_largest_move_Å": 1.4, "lesser_sites_passed": 2}, {"top_eV": 0.39, "neighbours_at_the_top_Å": "H 2.32, O 2.37, O 2.46, O 2.53", "next_site_eV": 0.35, "neighbours_there_Å": "H 2.22, O 2.30, O 2.31, H 2.37", "guest_moves_Å": 1.4, "film's_largest_move_Å": 0.7}], "film's_bonds_changed_at_the_end": "none", "lasting_change_in_the_film_eV": 0.0}}}, "run_times": ["further relaxations at one charge, in r²SCAN at the searches' cutoff, in our DFT code, 4 runs (145 atoms): 193 to 242 s each on one H200.", "a stretch of the search for hops, in r²SCAN at the searches' cutoff, in our DFT code, 5 runs (145 atoms): 33 to 4,237 s each on one H200.", "single points in r²SCAN, with the search for lower states, in our DFT code, 12 runs (144 to 145 atoms): 59 to 1,136 s each on 8 vCPUs (AMD EPYC, Intel Xeon).", "single points in r²SCAN, then r²SCAN+rVV10, then PBEsol, with the search for lower states, in our DFT code, 12 runs (145 atoms): 242 to 414 s each on 8 vCPUs (AMD EPYC, Intel Xeon).", "single points in HSE06, then DD-PBE0, with the search for lower states, in our DFT code, 12 runs (145 atoms): 43 to 139 s each on one H200.", "relaxations of the film with the guest taken out, in r²SCAN at the searches' cutoff, in our DFT code, 4 runs (144 atoms): 136 to 367 s each on 4 vCPUs (AMD EPYC).", "bands that could complete a lower chain, in r²SCAN at the searches' cutoff, in our DFT code (145 atoms): 137 s on one H100."]}